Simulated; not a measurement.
{"material": "amorphous Si₆₅Ge₃₅ oxide", "family": "silicate glasses and oxynitrides", "design": {"base": "Si", "second": "Ge", "second_percent": 35, "third": null, "third_percent": 0, "fourth": null, "fourth_percent": 0, "nitrogen": 0}, "nominal_atomic_percent": {"Ge": 11.67, "O": 66.67, "Si": 21.67}, "method": "One cell of this glass, which learned potentials quenched from the melt and DFT then relaxed. One cell's values scatter about the glass's. Springs kept the hot anions from pairing. So fast a quench leaves more disorder than a real glass has, and the composition may really crystallise or unmix. VASP then calculated the cells in r²SCAN+rVV10 at one k-point, without spin. A learned potential proposes how the ions follow a strain or a field, and directions in which it slides are pinned. That can leave one cell's modulus a fifth too high. The moduli are Voigt's averages, an upper bound. Neighbours are counted within 1.32 times the cation's usual distance to its three nearest anions, and their means are over the cations. The mean bond length averages each kind of bond's median. The formation energy is from the elements' crystals and molecules, with no correction. The electrons' responses are plain r²SCAN's. The spectrum is of independent electrons on a finer mesh, with the empty bands raised by HSE06's shift. Tauc's line is fitted where α is 30,000 to 200,000 per cm, and no gap is given where it ends well below the cells' lowest transitions. The index is at 633 nm, from ε∞ in a finite field, with that spectrum's dispersion.", "check_against_measurements": {"summary": "Against measurements on dense films and bulk glasses of oxides and oxynitrides, this method's mean error, and its root-mean-square error in a change, were: density 1% low and 5% (45 cases); Young's modulus 18% low and 21% (29 cases); index 1% high and 3% (34 cases); dielectric constant κ 3% low and 37% (76 cases); Tauc gap 13% low and 23% (31 cases, and 1 with no value). Over amorphous materials of all sorts, they were 1% high and 2% for 50 bond lengths, and 1% high and 13% for 53 coordination numbers. No formation energy or thermal conductivity was compared.", "properties": {"density": {"bar": "met", "least_change_taken_as_resolved": "12%"}, "Young's modulus": {"bar": "missed, with an error in a change of 21% (23% among films), against a bar of 11% and 64% for predicting no change", "least_change_taken_as_resolved": "26%"}, "refractive index": {"bar": "missed, with an error in a change of 4.1% among films, against a bar of 3.5% and 19% for predicting no change", "least_change_taken_as_resolved": "7%"}, "dielectric constant κ": {"bar": "missed, with an error in a change of 37% (45% among films), against a bar of 15% and 90% for predicting no change", "least_change_taken_as_resolved": "57%"}, "Tauc gap": {"bar": "missed, with an error in a change of 23%, against a bar of 9% and 39% for predicting no change", "least_change_taken_as_resolved": "26%"}, "mean bond length": {"bar": "missed, with an error in a change of 2.7% among films, against a bar of 2% and 22% for predicting no change", "least_change_taken_as_resolved": "4%"}, "mean coordination number": {"bar": "missed, with an error in a change of 13% (15% among films), against a bar of 10% and 69% for predicting no change", "least_change_taken_as_resolved": "17%"}}}, "atoms_in_the_cell": {"Ge": 12, "O": 68, "Si": 22}, "density_g_per_cm3": 2.7, "youngs_modulus_gpa": 56.099, "mean_coordination": 4.029, "mean_bond_length_angstrom": 1.667, "formation_energy_ev_per_atom": -2.523, "static_dielectric_constant": 4.189, "refractive_index": 1.51, "tauc_gap_ev": 5.463, "bulk_modulus_gpa": 32.831, "shear_modulus_gpa": 23.082, "electronic_dielectric_constant": 2.251, "hse06_gap_between_levels_at_gamma_ev": 5.769, "failures": [], "structure_from_the_learned_potential": {"cubic_cell_side_angstrom": 11.714, "positions_angstrom": {"Ge": [[11.567, 8.876, 3.996], [9.578, 5.225, 11.12], [4.897, 4.68, 11.43], [10.607, 7.485, 6.454], [8.274, 3.831, 5.46], [3.286, 0.504, 10.057], [10.801, 8.38, 11.186], [6.214, 1.2, 5.016], [1.182, 5.067, 6.931], [6.865, 6.525, 9.808], [2.785, 9.326, 4.084], [8.051, 0.812, 2.685]], "O": [[2.435, 2.911, 1.847], [7.183, 1.421, 11.331], [8.083, 11.37, 1.39], [4.885, 8.409, 1.895], [10.89, 0.492, 10.625], [1.138, 4.796, 8.669], [8.393, 5.565, 9.472], [3.833, 8.131, 4.815], [10.352, 4.463, 8.197], [4.04, 3.008, 6.804], [7.783, 2.397, 1.968], [5.999, 3.596, 0.475], [4.775, 6.1, 0.688], [0.574, 3.583, 6.204], [2.132, 1.135, 3.796], [9.948, 3.655, 5.084], [3.737, 10.589, 10.321], [6.912, 0.118, 3.843], [3.308, 3.967, 11.287], [7.347, 7.531, 11.138], [9.446, 11.05, 5.75], [2.584, 7.437, 0.944], [11.126, 10.562, 3.811], [5.541, 9.201, 6.702], [8.941, 6.015, 0.85], [6.089, 10.673, 11.58], [9.51, 8.641, 0.632], [7.523, 7.96, 2.027], [5.609, 5.328, 9.933], [2.822, 5.265, 6.37], [5.756, 0.909, 6.686], [11.232, 1.25, 5.342], [11.713, 2.431, 9.064], [9.245, 6.59, 7.084], [3.699, 10.767, 4.341], [5.921, 6.838, 5.782], [6.696, 7.457, 8.376], [8.505, 11.017, 10.534], [0.376, 3.063, 3.618], [2.287, 9.524, 2.393], [4.643, 8.366, 11.042], [2.815, 3.595, 4.373], [10.505, 6.797, 10.524], [0.615, 8.881, 0.184], [8.014, 9.608, 7.467], [10.591, 9.072, 7.174], [6.241, 8.839, 4.124], [9.575, 0.883, 3.485], [1.311, 9.024, 4.971], [11.034, 4.332, 10.728], [9.846, 11.346, 8.306], [10.371, 7.858, 4.756], [3.132, 0.662, 6.297], [1.606, 0.424, 9.628], [7.982, 4.265, 7.146], [5.806, 6.381, 3.228], [7.634, 5.147, 4.545], [4.646, 1.517, 4.297], [10.653, 9.597, 9.967], [0.284, 7.935, 2.565], [0.365, 6.573, 6.6], [4.188, 1.234, 8.759], [8.574, 3.715, 11.409], [5.101, 4.518, 5.028], [7.478, 2.379, 5.026], [3.534, 1.384, 11.554], [1.111, 2.298, 11.408], [5.972, 9.807, 9.186]], "Si": [[9.469, 10.261, 7.165], [0.453, 1.397, 10.213], [8.348, 7.528, 0.738], [4.177, 7.589, 0.686], [6.118, 5.695, 4.65], [9.986, 11.063, 9.898], [1.429, 8.442, 1.507], [11.529, 4.021, 9.22], [8.995, 5.246, 7.933], [3.357, 0.58, 4.68], [6.129, 7.916, 2.798], [4.266, 1.446, 7.171], [5.352, 8.304, 5.382], [1.937, 2.698, 3.366], [6.588, 9.031, 7.933], [7.454, 11.56, 11.624], [2.596, 2.654, 0.263], [3.678, 4.08, 5.643], [10.369, 0.054, 4.618], [5.141, 9.846, 10.563], [7.436, 2.828, 0.417], [11.361, 2.863, 5.073]]}}, "structure_relaxed_by_dft": {"cubic_cell_side_angstrom": 11.659, "positions_angstrom": {"Ge": [[11.484, 8.81, 3.933], [9.524, 5.22, 11.083], [4.846, 4.646, 11.371], [10.528, 7.431, 6.39], [8.239, 3.792, 5.459], [3.267, 0.494, 10.041], [10.771, 8.351, 11.083], [6.206, 1.147, 4.99], [1.196, 5.044, 6.92], [6.802, 6.519, 9.776], [2.757, 9.259, 4.049], [8.035, 0.809, 2.662]], "O": [[2.427, 2.928, 1.854], [7.165, 1.401, 11.262], [8.113, 11.317, 1.362], [4.857, 8.383, 1.892], [10.81, 0.484, 10.565], [1.143, 4.799, 8.665], [8.332, 5.562, 9.439], [3.802, 8.055, 4.774], [10.302, 4.47, 8.18], [4.081, 2.987, 6.798], [7.72, 2.391, 1.965], [5.913, 3.53, 0.469], [4.775, 6.05, 0.715], [0.606, 3.536, 6.225], [2.122, 1.118, 3.774], [9.918, 3.62, 5.122], [3.696, 10.525, 10.354], [6.91, 0.072, 3.81], [3.243, 3.962, 11.211], [7.31, 7.525, 11.099], [9.366, 11.005, 5.674], [2.576, 7.381, 0.934], [11.068, 10.505, 3.752], [5.448, 9.185, 6.686], [8.924, 6.034, 0.875], [6.071, 10.6, 11.566], [9.496, 8.647, 0.593], [7.51, 8.025, 2.02], [5.556, 5.307, 9.882], [2.843, 5.245, 6.373], [5.754, 0.853, 6.665], [11.213, 1.216, 5.332], [11.656, 2.431, 9.021], [9.162, 6.549, 7.03], [3.679, 10.689, 4.334], [5.92, 6.829, 5.767], [6.633, 7.449, 8.343], [8.449, 10.923, 10.445], [0.384, 3.066, 3.632], [2.264, 9.487, 2.359], [4.644, 8.292, 10.983], [2.832, 3.56, 4.385], [10.464, 6.761, 10.442], [0.645, 8.855, 0.125], [7.943, 9.582, 7.409], [10.518, 9.031, 7.084], [6.199, 8.848, 4.128], [9.564, 0.921, 3.45], [1.276, 8.949, 4.926], [10.979, 4.301, 10.721], [9.786, 11.317, 8.221], [10.283, 7.784, 4.684], [3.124, 0.66, 6.276], [1.595, 0.419, 9.582], [7.921, 4.211, 7.148], [5.844, 6.386, 3.214], [7.648, 5.135, 4.55], [4.642, 1.486, 4.266], [10.616, 9.549, 9.846], [0.264, 7.878, 2.498], [0.349, 6.528, 6.548], [4.194, 1.195, 8.744], [8.481, 3.742, 11.362], [5.113, 4.51, 5.004], [7.447, 2.351, 4.983], [3.515, 1.385, 11.531], [1.081, 2.269, 11.378], [5.92, 9.805, 9.151]], "Si": [[9.399, 10.222, 7.09], [0.433, 1.385, 10.165], [8.327, 7.544, 0.741], [4.169, 7.536, 0.691], [6.132, 5.687, 4.635], [9.926, 11.005, 9.808], [1.423, 8.4, 1.463], [11.474, 4.021, 9.203], [8.927, 5.219, 7.911], [3.347, 0.563, 4.659], [6.121, 7.932, 2.794], [4.275, 1.417, 7.156], [5.306, 8.278, 5.368], [1.939, 2.69, 3.37], [6.52, 9.018, 7.897], [7.437, 11.486, 11.56], [2.563, 2.651, 0.274], [3.704, 4.063, 5.643], [10.333, 0.055, 4.574], [5.115, 9.792, 10.542], [7.376, 2.81, 0.412], [11.33, 2.834, 5.09]]}}, "run_times": ["melt and quench on the learned potential PET-MAD-S 1.6, 6 runs (99 to 102 atoms): 3,824 to 5,424 s each on 4 vCPUs (Intel Xeon).", "r²SCAN+rVV10 relaxation in VASP, 6 runs (99 to 102 atoms): 489 to 1,653 s each on 16 vCPUs (AMD EPYC, Intel Xeon).", "r²SCAN response to a field in VASP, 4 runs (99 to 102 atoms): 1,089 to 2,707 s each on 16 vCPUs (AMD EPYC, Intel Xeon).", "r²SCAN+rVV10 force constants in VASP, 4 runs (99 to 102 atoms): 758 to 1,181 s each on 16 vCPUs (AMD EPYC, Intel Xeon).", "r²SCAN+rVV10 elastic constants in VASP, 6 runs (99 to 102 atoms): 1,521 to 2,705 s each on 16 vCPUs (AMD EPYC, Intel Xeon).", "HSE06 levels in VASP, 4 runs (99 to 102 atoms): 212 to 303 s each on 16 vCPUs (AMD EPYC, Intel Xeon).", "r²SCAN optical spectrum in VASP, 4 runs (99 to 102 atoms): 696 to 1,074 s each on 16 vCPUs (AMD EPYC, Intel Xeon).", "r²SCAN response to a field in VASP (again, by damped steps, as the Born charges had missed their sum rule), 2 runs (99 to 102 atoms): 1,518 to 3,110 s each on 16 vCPUs (AMD EPYC, Intel Xeon)."]}